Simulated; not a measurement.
{"formula": "AgMg2InSe4", "space_group": "Cm", "property": "point defect", "of": {"defect": "Al on Mg's site", "site": ["Mg", "2a", 0.7388, 0, 0.0929]}, "method": {"name": "HSE06 supercell at one k-point, with the atoms held where r²SCAN+rVV10 left them after a search in PBEsol, and corrected for its size", "program": "VASP 6.6.1, with our DFT code for the band gap and the permittivities, and pydefect 0.10.1 for the correction"}, "notes": ["Charges from +1 to −1 were calculated, in a supercell of 48 atoms whose images lie 10.1 Å apart. There, at one mean-value k-point, away from Γ, VASP relaxed twelve defect structures with PBEsol, and then, with r²SCAN+rVV10, the best at each charge that the defect held. A relaxation stops, often at its first step in the second functional, once it is predicted to gain under 4 meV more in the first or 8 meV in the second, and that gain is counted. One that runs out of steps may have up to 50 meV left. The size correction (after Kumagai and Oba) uses a static permittivity of 8.3 to 9.8 by axis. Of two sites it is on the one that is lowest at a charge of +1, by 0.00 eV in PBEsol. Its other charges were started only there, and on another site its levels may differ.", "Only the nearest neighbours are listed, so longer bonds may be left out.", "A shallow level's depth isn't the hybrid's own, since the model takes its mass and permittivity from the study in r²SCAN.", "The remaining notes are on the crystal's structure and ground state.", "r²SCAN+rVV10 puts Cu's and Ag's filled d levels too high, so such a compound's gap is typically 0.6 to 1.1 eV too narrow, and can close."], "values": {"host_band_gap_eV": 1.16, "stable_charges": [1, 0], "transition_levels": [{"charges": "+1/0", "above_valence_band_eV": 1.13, "below_conduction_band_eV": 0.03, "kind": "shallow donor"}]}, "structure": {"cell": {"a": 15.444, "b": 4.238, "c": 7.34, "beta": 117.11}, "sites": [["Ag", "2a", 0, 0, 0], ["Mg", "2a", 0.2277, 0, 0.5757], ["Mg", "2a", 0.7388, 0, 0.0929], ["In", "2a", 0.4761, 0, 0.52], ["Se", "2a", 0.1876, 0, 0.2022], ["Se", "2a", 0.413, 0, 0.7843], ["Se", "2a", 0.6687, 0, 0.6945], ["Se", "2a", 0.9296, 0, 0.2799]], "relaxed_in": "r²SCAN+rVV10", "starting_structure": "a calculated one, made by putting other elements into a structure from the Materials Project or the Crystallography Open Database and relaxing it with the learned potential PET-OMat"}, "ground_state": {"method": "r²SCAN+rVV10", "program": "our DFT code", "energy_above_hull_meV_per_atom": 36, "magnetic_order": "none"}, "notes_on_the_results": {"notes": ["VASP then ran HSE06 on two of the defect's structures and on the perfect cell, with the atoms held. Those are the states that were stable in r²SCAN or might become so, and the hybrid hasn't tested any other charge. The valence-band top is the perfect cell's highest level, moved by r²SCAN's step from its k-point to the true top, and the gap of 1.2 eV is HSE06's by our DFT code.", "As the Fermi level rises through the gap, the defect's charge goes from +1 to 0. (+1/0) is shallow: no deeper state of its electron was found, and a hydrogen-like model with a calculated band mass of 0.16 free-electron masses binds it by roughly 0.027 eV. No negative state was found to be stable in the gap.", "Counting from the valence-band top, the study from r²SCAN+rVV10's energies, in the same gap, has (+1/0) shallow, about 0.027 eV from the conduction-band bottom by a hydrogen-like model.", "At a charge of +1, it has 4 Se at 2.39 to 2.47 Å, where Mg had 4 Se at 2.52 to 2.62 Å.", "At a charge of −1 the extra electrons spread widely from each of the search's usual starting structures that settled in PBEsol, whose conduction band lies too low. So four distorted starting structures were relaxed again at a k-point where that band lies 0.41 eV higher. The lowest structure that kept those electrons localised was relaxed in r²SCAN+rVV10 at the usual k-point, and kept them there too."], "on_the_method": {"known_error": "Twenty donors' levels were 0.13 eV from measured ones on average, but the eight deeper than 0.1 eV were 0.3 off and the worst 1.2."}}, "run_times": {"this_property": ["Our DFT code, r²SCAN single point, 2 runs (8 atoms): 10 s (48 k-points) and 22 s (200 k-points) on 4 vCPUs (AMD EPYC).", "Our DFT code, r²SCAN single point with band energies (8 atoms, 120 k-points, bands at 146 k-points): 12 s on 16 vCPUs (AMD EPYC).", "Our DFT code, r²SCAN single point with band energies (8 atoms, 120 k-points, bands at 21 k-points): 20 s on 4 vCPUs (AMD EPYC).", "Our DFT code, HSE06 single point with band energies (8 atoms, 80 k-points, bands at 1 k-point): 86 s on 16 vCPUs (AMD EPYC).", "Our DFT code, r²SCAN single point with band energies (8 atoms, 108 k-points, bands at 4 k-points): 17 s on 4 vCPUs (AMD EPYC).", "Our DFT code, r²SCAN DFPT Γ-point phonons, permittivity and Born charges with their ground state (8 atoms, 200 k-points, further k-points of its own for the field's response): 2.0 min on 16 vCPUs (AMD EPYC).", "pydefect, finite-size charge corrections, 17 runs: 2 to 4 s each on 4 vCPUs (AMD EPYC), summing to 46 s.", "Its runs, timed or not, include those on the perfect crystal, and the semilocal search for the defect's structures."]}}